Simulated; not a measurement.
{"formula": "Cu2HgSnSe3S", "space_group": "Cm", "property": "point defect", "of": {"defect": "Se on S's site"}, "method": {"name": "HSE06 supercell at one k-point, with the atoms held where r²SCAN left them after a search in PBEsol, and corrected for its size", "program": "VASP 6.6.1, with our DFT code for the band gap and the permittivities, and pydefect 0.10.1 for the correction", "known_error": "This sort of defect wasn't checked systematically, but donors' levels deeper than 0.1 eV were 0.3 eV from measured ones on average, and anion vacancies' 0.5 eV; those tests had no host whose gap r²SCAN closes."}, "notes": ["Charges from +2 to −2 were calculated, in a supercell of 48 atoms whose images lie 10.8 Å apart. There, at one mean-value k-point, away from Γ, VASP relaxed 15 defect structures with PBEsol, and then, with r²SCAN, the best at each charge that the defect held. A relaxation stops, often at its first step in the second functional, once it is predicted to gain under 4 meV more in the first or 8 meV in the second, and that gain is counted. One that runs out of steps may have up to 50 meV left. The size correction (after Kumagai and Oba) uses a static permittivity of 16.1 to 18.6 by axis, from our DFT code's perturbation theory with r²SCAN. That functional gives this crystal next to no gap, so the permittivity is a rough one, from a coarse k-mesh that avoids the points of high symmetry.", "An electron that might trap itself beside it wasn't sought. Only the nearest neighbours are listed, so longer bonds may be left out.", "The remaining notes are on the crystal's structure and ground state.", "r²SCAN puts Cu's and Ag's filled d levels too high, so such a compound's gap is typically 0.6 to 1.1 eV too narrow, and can close."], "caution": "Some of these results are doubtful; see the notes after them.", "structure": {"cell": {"a": 8.185, "b": 8.199, "c": 6.979, "beta": 125.59}, "sites": [["Cu", "4b", 0, 0.2354, 0], ["Hg", "2a", 0.4898, 0, 0.4815], ["Sn", "2a", 0.9987, 0, 0.4839], ["Se", "2a", 0.611, 0, 0.1987], ["Se", "4b", 0.1371, 0.2431, 0.7715], ["S", "2a", 0.0982, 0, 0.2107]], "relaxed_in": "r²SCAN", "starting_structure": "a calculated one from the Open Quantum Materials Database"}, "values": {"host_band_gap_eV": 0.41, "stable_charges": [0], "transition_levels": []}, "ground_state": {"method": "r²SCAN", "program": "our DFT code", "energy_above_hull_meV_per_atom": 11, "magnetic_order": "none"}, "notes_on_the_results": {"notes": ["VASP then ran HSE06 on one of the defect's structures and on the perfect cell, with the atoms held. Those are the states that were stable in r²SCAN or might become so, and the hybrid hasn't tested any other charge. The valence-band top is the perfect cell's highest level, moved by r²SCAN's step from its k-point to the true top, and the gap of 0.4 eV is HSE06's by our DFT code. Spin–orbit coupling is left out, and may narrow that gap by up to a few tenths of an eV.", "The defect is neutral at every Fermi level, with no level found in the gap. No positive state was found to be stable in the gap. No negative state was found to be stable in the gap.", "Counting from the valence-band top, the study from r²SCAN's energies, in the same gap, has no level in the gap.", "At a charge of 0, it has 2 Cu at 2.39 Å, 1 Sn at 2.58 Å and 1 Hg at 2.67 Å, where S had 2 Cu at 2.27 Å, 1 Sn at 2.47 Å and 1 Hg at 2.61 Å.", "In r²SCAN the crystal's bands meet or nearly do, so its step to the valence-band top is rough."]}, "run_times": {"this_property": ["Our DFT code, r²SCAN single point (8 atoms, 60 k-points): 9 s on 4 vCPUs (Intel Xeon 6975P-C).", "Our DFT code, HSE06 single point with band energies, 2 runs (8 atoms, 75 k-points): 86 s (bands at 5 k-points) and 2.2 min (bands at 3 k-points) on 16 vCPUs (AMD EPYC).", "Our DFT code, HSE06 single point (8 atoms, 75 k-points): 80 s on 16 vCPUs (AMD EPYC).", "Our DFT code, r²SCAN single point with band energies (8 atoms, 100 k-points, bands at 4 k-points): 17 s on 4 vCPUs (Intel Xeon 6975P-C).", "Our DFT code, r²SCAN DFPT permittivity and Born charges with their ground state (8 atoms, 45 k-points): 6.6 min on 4 vCPUs (AMD EPYC 9R45).", "Our DFT code, r²SCAN DFPT Γ-point phonons with their ground state (8 atoms, 45 k-points): 35 min on 4 vCPUs (AMD EPYC 9R45).", "pydefect, finite-size charge corrections, 12 runs: 2 to 3 s each on 4 vCPUs, summing to 32 s.", "Its runs, timed or not, include those on the perfect crystal, and the semilocal search for the defect's structures."]}}